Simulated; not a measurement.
{"series": "Responses to fields and strains: Fluorite oxides with 1 Sc on cation sites and 1 F on anion sites, in a cell of 32 formula units, stress-free", "what_changes": "the host", "about": "These values are gathered from the members' own records, and the series may have further members that aren't given here. A pair of members is compared in the methods that have both. The methods disagree on it if two put it in opposite orders, each by more than any stated margin, and it's otherwise too close to tell if one is within that margin. Signs are counted likewise. A percentage is null where the mean size is within the margin. Agreement between methods doesn't show that they're right.", "quantities": [{"quantity": "the polar phase's mean static permittivity", "methods_and_checks": ["DFT, for one domain at 0 K, from structures that the learned potential PET-MAD proposed. Each functional has its own relaxations. Against measurements, the static permittivity of stress-free cells in r²SCAN+rVV10 had errors of −31 to +145% (8 values) in HfO2 and its alloys and −11 to +27% (6 values) in ZrO2 and its alloys."], "members": [{"member": "Hf0.5Zr0.5O2", "r²SCAN+rVV10": 22.6, "r²SCAN": 23.4, "PBEsol": 24.0, "LDA": 22.5, "HSE06": 22.4}, {"member": "HfO2", "r²SCAN+rVV10": 20.7, "r²SCAN": 21.4, "PBEsol": 22.0, "LDA": 20.8, "HSE06": 20.5}, {"member": "ZrO2", "r²SCAN+rVV10": 24.6, "r²SCAN": 25.4, "PBEsol": 25.9, "LDA": 24.1, "HSE06": 24.4}], "agreement": {"margin": 0.2, "all methods": {"on_each_member's_sign": {"agree": 3, "disagree": 0}, "on_each_pair's_order": {"agree": 3, "disagree": 0}}, "r²SCAN against r²SCAN+rVV10": {"on_each_member's_sign": {"agree": 3, "disagree": 0}, "on_each_pair's_order": {"agree": 3, "disagree": 0}, "mean_difference": 0.767, "mean_absolute_difference_as_percent_of_the_mean_size": 3.4, "mean_absolute_difference_in_changes_between_members_as_percent_of_their_mean_size": 2.6}, "PBEsol against r²SCAN+rVV10": {"on_each_member's_sign": {"agree": 3, "disagree": 0}, "on_each_pair's_order": {"agree": 3, "disagree": 0}, "mean_difference": 1.33, "mean_absolute_difference_as_percent_of_the_mean_size": 5.9, "mean_absolute_difference_in_changes_between_members_as_percent_of_their_mean_size": 2.6}, "LDA against r²SCAN+rVV10": {"on_each_member's_sign": {"agree": 3, "disagree": 0}, "on_each_pair's_order": {"agree": 3, "disagree": 0}, "mean_difference": -0.167, "mean_absolute_difference_as_percent_of_the_mean_size": 1.0, "mean_absolute_difference_in_changes_between_members_as_percent_of_their_mean_size": 15.4}, "HSE06 against r²SCAN+rVV10": {"on_each_member's_sign": {"agree": 3, "disagree": 0}, "on_each_pair's_order": {"agree": 3, "disagree": 0}, "mean_difference": -0.2, "mean_absolute_difference_as_percent_of_the_mean_size": 0.9, "mean_absolute_difference_in_changes_between_members_as_percent_of_their_mean_size": 0.0}}}, {"quantity": "the polar phase's e33, in C/m²", "methods_and_checks": ["DFT, for one domain at 0 K, from structures that the learned potential PET-MAD proposed. Each functional has its own relaxations. Signs are for an axis along the polarisation, as counted from the fluorite structure. This quantity wasn't checked against measurements in HfO2 or ZrO2."], "members": [{"member": "Hf0.5Zr0.5O2", "r²SCAN+rVV10": -1.46, "r²SCAN": -1.31, "PBEsol": -1.38, "LDA": -1.55, "HSE06": -1.29}, {"member": "HfO2", "r²SCAN+rVV10": -1.34, "r²SCAN": -1.22, "PBEsol": -1.28, "LDA": -1.41, "HSE06": -1.25}, {"member": "ZrO2", "r²SCAN+rVV10": -1.58, "r²SCAN": -1.41, "PBEsol": -1.48, "LDA": -1.69, "HSE06": -1.34}], "agreement": {"margin": 0.015, "all methods": {"on_each_member's_sign": {"agree": 3, "disagree": 0}, "on_each_pair's_order": {"agree": 3, "disagree": 0}}, "r²SCAN against r²SCAN+rVV10": {"on_each_member's_sign": {"agree": 3, "disagree": 0}, "on_each_pair's_order": {"agree": 3, "disagree": 0}, "mean_difference": 0.147, "mean_absolute_difference_as_percent_of_the_mean_size": 10.0, "mean_absolute_difference_in_changes_between_members_as_percent_of_their_mean_size": 20.8}, "PBEsol against r²SCAN+rVV10": {"on_each_member's_sign": {"agree": 3, "disagree": 0}, "on_each_pair's_order": {"agree": 3, "disagree": 0}, "mean_difference": 0.08, "mean_absolute_difference_as_percent_of_the_mean_size": 5.5, "mean_absolute_difference_in_changes_between_members_as_percent_of_their_mean_size": 16.7}, "LDA against r²SCAN+rVV10": {"on_each_member's_sign": {"agree": 3, "disagree": 0}, "on_each_pair's_order": {"agree": 3, "disagree": 0}, "mean_difference": -0.09, "mean_absolute_difference_as_percent_of_the_mean_size": 6.2, "mean_absolute_difference_in_changes_between_members_as_percent_of_their_mean_size": 16.7}, "HSE06 against r²SCAN+rVV10": {"on_each_member's_sign": {"agree": 3, "disagree": 0}, "on_each_pair's_order": {"agree": 3, "disagree": 0}, "mean_difference": 0.167, "mean_absolute_difference_as_percent_of_the_mean_size": 11.4, "mean_absolute_difference_in_changes_between_members_as_percent_of_their_mean_size": 62.5}}}, {"quantity": "the polar phase's d33 with its plane clamped, in pm/V", "methods_and_checks": ["DFT, for one domain at 0 K, from structures that the learned potential PET-MAD proposed. Each functional has its own relaxations. Signs are for an axis along the polarisation, as counted from the fluorite structure. This quantity wasn't checked against measurements in HfO2 or ZrO2."], "members": [{"member": "Hf0.5Zr0.5O2", "r²SCAN+rVV10": -3.75, "r²SCAN": -3.35, "PBEsol": -3.69, "LDA": -4.02, "HSE06": -3.21}, {"member": "HfO2", "r²SCAN+rVV10": -3.31, "r²SCAN": -3.0, "PBEsol": -3.31, "LDA": -3.51, "HSE06": -3.02}, {"member": "ZrO2", "r²SCAN+rVV10": -4.22, "r²SCAN": -3.72, "PBEsol": -4.09, "LDA": -4.54, "HSE06": -3.41}], "agreement": {"margin": 0.05, "all methods": {"on_each_member's_sign": {"agree": 3, "disagree": 0}, "on_each_pair's_order": {"agree": 3, "disagree": 0}}, "r²SCAN against r²SCAN+rVV10": {"on_each_member's_sign": {"agree": 3, "disagree": 0}, "on_each_pair's_order": {"agree": 3, "disagree": 0}, "mean_difference": 0.403, "mean_absolute_difference_as_percent_of_the_mean_size": 10.7, "mean_absolute_difference_in_changes_between_members_as_percent_of_their_mean_size": 20.9}, "PBEsol against r²SCAN+rVV10": {"on_each_member's_sign": {"agree": 3, "disagree": 0}, "on_each_pair's_order": {"agree": 3, "disagree": 0}, "mean_difference": 0.0633, "mean_absolute_difference_as_percent_of_the_mean_size": 1.7, "mean_absolute_difference_in_changes_between_members_as_percent_of_their_mean_size": 14.3}, "LDA against r²SCAN+rVV10": {"on_each_member's_sign": {"agree": 3, "disagree": 0}, "on_each_pair's_order": {"agree": 3, "disagree": 0}, "mean_difference": -0.263, "mean_absolute_difference_as_percent_of_the_mean_size": 7.0, "mean_absolute_difference_in_changes_between_members_as_percent_of_their_mean_size": 13.2}, "HSE06 against r²SCAN+rVV10": {"on_each_member's_sign": {"agree": 3, "disagree": 0}, "on_each_pair's_order": {"agree": 3, "disagree": 0}, "mean_difference": 0.547, "mean_absolute_difference_as_percent_of_the_mean_size": 14.5, "mean_absolute_difference_in_changes_between_members_as_percent_of_their_mean_size": 57.1}}}, {"quantity": "the tetragonal phase's mean static permittivity", "methods_and_checks": ["DFT, for one domain at 0 K, from structures that the learned potential PET-MAD proposed. Each functional has its own relaxations. Against measurements, the static permittivity of stress-free cells in r²SCAN+rVV10 had errors of −31 to +145% (8 values) in HfO2 and its alloys and −11 to +27% (6 values) in ZrO2 and its alloys."], "members": [{"member": "Hf0.5Zr0.5O2", "r²SCAN+rVV10": 66.1, "r²SCAN": 91.0, "PBEsol": 68.8, "LDA": 47.6, "HSE06": 69.4}, {"member": "HfO2", "note": "In r²SCAN and HSE06 the tetragonal cell has distorted with the cell's own period, and only 52% of the Hf and Zr that could have eight bonds keep them. That can halve its permittivity. The other methods are in a less distorted form. The tetragonal phase's ions don't respond linearly to fields of ±1 MV/cm in r²SCAN+rVV10, so its linear values may hold only for much smaller ones.", "r²SCAN+rVV10": 99.8, "r²SCAN": 29.2, "PBEsol": 108.1, "LDA": 60.2, "HSE06": 27.2}, {"member": "ZrO2", "r²SCAN+rVV10": 50.0, "r²SCAN": 59.5, "PBEsol": 53.4, "LDA": 40.6, "HSE06": 55.5}], "agreement": {"margin": 0.5, "all methods": {"on_each_member's_sign": {"agree": 3, "disagree": 0}, "on_each_pair's_order": {"agree": 1, "disagree": 2}}, "r²SCAN against r²SCAN+rVV10": {"on_each_member's_sign": {"agree": 3, "disagree": 0}, "on_each_pair's_order": {"agree": 1, "disagree": 2}, "mean_difference": -12.1, "mean_absolute_difference_as_percent_of_the_mean_size": 48.6, "mean_absolute_difference_in_changes_between_members_as_percent_of_their_mean_size": 191.8}, "PBEsol against r²SCAN+rVV10": {"on_each_member's_sign": {"agree": 3, "disagree": 0}, "on_each_pair's_order": {"agree": 3, "disagree": 0}, "mean_difference": 4.8, "mean_absolute_difference_as_percent_of_the_mean_size": 6.7, "mean_absolute_difference_in_changes_between_members_as_percent_of_their_mean_size": 11.2}, "LDA against r²SCAN+rVV10": {"on_each_member's_sign": {"agree": 3, "disagree": 0}, "on_each_pair's_order": {"agree": 3, "disagree": 0}, "mean_difference": -22.5, "mean_absolute_difference_as_percent_of_the_mean_size": 31.3, "mean_absolute_difference_in_changes_between_members_as_percent_of_their_mean_size": 60.6}, "HSE06 against r²SCAN+rVV10": {"on_each_member's_sign": {"agree": 3, "disagree": 0}, "on_each_pair's_order": {"agree": 1, "disagree": 2}, "mean_difference": -21.3, "mean_absolute_difference_as_percent_of_the_mean_size": 37.7, "mean_absolute_difference_in_changes_between_members_as_percent_of_their_mean_size": 156.8}}}, {"quantity": "the monoclinic phase's mean static permittivity", "methods_and_checks": ["DFT, for one domain at 0 K, from structures that the learned potential PET-MAD proposed. Each functional has its own relaxations. Against measurements, the static permittivity of stress-free cells in r²SCAN+rVV10 had errors of −31 to +145% (8 values) in HfO2 and its alloys and −11 to +27% (6 values) in ZrO2 and its alloys."], "members": [{"member": "Hf0.5Zr0.5O2", "r²SCAN+rVV10": 18.3, "r²SCAN": 18.7, "PBEsol": 19.2, "LDA": 18.3, "HSE06": 17.9}, {"member": "HfO2", "r²SCAN+rVV10": 17.1, "r²SCAN": 17.5, "PBEsol": 18.0, "LDA": 17.3, "HSE06": 16.8}, {"member": "ZrO2", "r²SCAN+rVV10": 19.5, "r²SCAN": 19.8, "PBEsol": 20.3, "LDA": 19.2, "HSE06": 19.0}], "agreement": {"margin": 0.2, "all methods": {"on_each_member's_sign": {"agree": 3, "disagree": 0}, "on_each_pair's_order": {"agree": 3, "disagree": 0}}, "r²SCAN against r²SCAN+rVV10": {"on_each_member's_sign": {"agree": 3, "disagree": 0}, "on_each_pair's_order": {"agree": 3, "disagree": 0}, "mean_difference": 0.367, "mean_absolute_difference_as_percent_of_the_mean_size": 2.0, "mean_absolute_difference_in_changes_between_members_as_percent_of_their_mean_size": 4.2}, "PBEsol against r²SCAN+rVV10": {"on_each_member's_sign": {"agree": 3, "disagree": 0}, "on_each_pair's_order": {"agree": 3, "disagree": 0}, "mean_difference": 0.867, "mean_absolute_difference_as_percent_of_the_mean_size": 4.7, "mean_absolute_difference_in_changes_between_members_as_percent_of_their_mean_size": 4.2}, "LDA against r²SCAN+rVV10": {"on_each_member's_sign": {"agree": 3, "disagree": 0}, "on_each_pair's_order": {"agree": 3, "disagree": 0}, "mean_difference": -0.0333, "mean_absolute_difference_as_percent_of_the_mean_size": 0.9, "mean_absolute_difference_in_changes_between_members_as_percent_of_their_mean_size": 20.8}, "HSE06 against r²SCAN+rVV10": {"on_each_member's_sign": {"agree": 3, "disagree": 0}, "on_each_pair's_order": {"agree": 3, "disagree": 0}, "mean_difference": -0.4, "mean_absolute_difference_as_percent_of_the_mean_size": 2.2, "mean_absolute_difference_in_changes_between_members_as_percent_of_their_mean_size": 8.3}}}]}